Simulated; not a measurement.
{"formula": "ScAlCO", "space_group": "P6_3mc", "property": "surface energy and band edges", "of": {"face": "(1 1 -2 0)", "termination": "ScAlCO, with ScAlCO at 1.62 Å beneath it as cut"}, "method": {"name": "r²SCAN on a slab, with HSE06 for the band edges that are marked so", "program": "dft", "known_error": "In our tests on ten faces, ionisation energies were on average 0.4 eV off in HSE06 and 0.8 in r²SCAN, and up to 1.1 and 1.7 too low (MgO), and seven faces' affinities 0.3 and 0.4 eV off on average, and up to 0.9 and 1.2; the surface energy is untested."}, "notes": ["The cut breaks 7.0 Al–C (2.04 Å), 7.0 Sc–C (2.34 Å) and 7.0 Sc–O (2.17 Å) bonds per nm², besides 7.0 Sc–Al (2.89 Å) contacts, for the two new faces together.", "The slab is bare and stoichiometric. A learned potential (PET-OMat) chose its cut and starting positions, from which r²SCAN relaxed it, with its middle held. A reconstruction may have been missed.", "The remaining notes are on the crystal's structure and ground state.", "The gap in r²SCAN is typically 20 to 30% too narrow, by our tests."], "values": {"surface_energy_J_per_m2": 2.17, "ionisation_energy_eV": 4.24, "electron_affinity_eV": 2.74, "ionisation_energy_hse06_eV": 4.56, "electron_affinity_hse06_eV": 2.39, "gap_at_face_eV": 1.51, "tensile_surface_stress_averaged_over_directions_N_per_m": -0.6, "outer_atoms_move_out_from_slab_middle_A": {"Sc": -0.11, "C": -0.08, "Al": -0.25, "O": -0.03}}, "structure": {"cell": {"a": 3.245, "c": 10.177}, "sites": [["Sc", "2b", "1/3", "2/3", 0], ["Al", "2a", 0, 0, 0.2167], ["C", "2b", "1/3", "2/3", 0.6381], ["O", "2a", 0, 0, 0.3932]], "relaxed_in": "r²SCAN", "starting_structure": "a calculated one from the Materials Project", "slab": {"atoms": 88, "thickness_A": 17.8, "surface_cell": {"a": 5.62, "b": 10.18, "gamma": 90.0}}}, "ground_state": {"method": "r²SCAN", "program": "dft", "energy_above_hull_meV_per_atom": 0, "magnetic_order": "none"}, "run_times": {"this_property": ["The learned potential PET-OMat, first guess at the structure, which DFT may not use (8 atoms): 11 s on 4 vCPUs (Intel Xeon).", "The learned potential PET-OMat, screening and relaxations of candidate slabs, 5 runs (at most 128 atoms): from 39 s (1 face) to 6.1 min (12 faces) on 16 vCPUs, summing to 10 min.", "r²SCAN relaxation in a fixed cell, 4 runs (cell with vacuum): from 20 s (56 atoms, 6 k-points, 5 steps) to 42 s (88 atoms, 6 k-points, 5 steps) on 16 vCPUs, summing to 2.1 min.", "r²SCAN single point, 14 runs: from 6 s (8 atoms, 126 k-points) to 1.7 min (8 atoms, 2,295 k-points) on 4 vCPUs, summing to 8.1 min.", "r²SCAN single point, 10 runs (cell with vacuum): from 21 s (24 atoms, 289 k-points) to 2.1 min (64 atoms, 85 k-points) on 16 vCPUs (AMD EPYC), summing to 11 min.", "r²SCAN single point with band energies, 2 runs (cell with vacuum): 39 s (48 atoms, 14 k-points, bands at 23 k-points) and 88 s (88 atoms, 8 k-points, bands at 18 k-points) on 16 vCPUs (AMD EPYC).", "r²SCAN single point with band energies, 2 runs (8 atoms, bands at 1 k-point): 6 s (147 k-points) and 6 s (98 k-points) on 4 vCPUs (AMD EPYC).", "HSE06 single point with band energies (8 atoms, 147 k-points, bands at 2 k-points): 14 s on 16 vCPUs (AMD EPYC).", "HSE06 single point, 2 runs (cell with vacuum): 3.9 min (32 atoms, 8 k-points) and 8.8 min (56 atoms, 6 k-points) on 16 vCPUs (AMD EPYC).", "Together these used 11 vCPU-hours.", "These runs were for 7 cuts of its faces together."]}}